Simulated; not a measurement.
{"material": "amorphous C₆₂Si₃₈ at 2.567 g/cm³", "nominal_atomic_percent": {"C": 62.0, "Si": 38.0}, "how_its_cells_were_made": "Learned potentials (NEPs) cooled 6 melts of about 100 atoms (starting temperature 3700 to 4200 K) at 8.1 to 34 K/ps, at the stated density. Of several coolings of each, the amorphous one of lowest energy was annealed by the learned potential PET-MAD. The amorphous ones were 4 from NEP89 and 1 from the NEP fitted to PBEsol. VASP, in r²SCAN+rVV10 without spin, then relaxed each glass's atoms at 0 K. Springs hindered gas molecules from forming while it was hot. The density is an input. So fast a quench leaves far more dangling bonds than a real film has, and the composition may really crystallise or unmix.", "remarks": ["Some of these results are doubtful; see the notes after them."], "cell": "Number 1 of 5. One cell's values scatter about the glass's.", "atoms_in_the_cell": {"C": 62, "Si": 38}, "structure": {"method": "A learned potential's quench, last relaxed in r²SCAN+rVV10 by our DFT code.", "cubic_cell_side_angstrom": 10.544, "positions_angstrom": {"C": [[10.45, 4.91, 3.87], [2.52, 9.02, 10.46], [8.94, 1.18, 8.44], [1.08, 1.41, 4.44], [4.75, 7.07, 6.16], [5.17, 8.5, 6.51], [7.98, 3.85, 7.04], [0.21, 9.5, 8.49], [7.47, 9.37, 9.26], [7.24, 2.71, 7.24], [7.54, 9.37, 7.66], [9.67, 3.67, 4.41], [4.42, 3.99, 10.1], [6.1, 6.76, 10.29], [0.09, 4.79, 2.31], [2.03, 0.09, 7.21], [2.81, 9.45, 7.01], [1.16, 5.11, 4.87], [7.54, 5.41, 2.05], [5.72, 6.27, 7.06], [0.85, 0.12, 7.96], [6.86, 8.34, 2.23], [7.54, 3.9, 9.9], [7.29, 9.49, 2.41], [9.71, 8.59, 5.69], [6.82, 7.11, 7.4], [0.8, 8.26, 8.11], [0.67, 2.3, 10.12], [9.43, 10.54, 0.71], [6.07, 1.11, 9.63], [1.21, 4.49, 1.61], [9.55, 6.29, 3.76], [9.62, 7.38, 0.36], [4.29, 9.58, 6.68], [3.7, 9.81, 10.28], [4.88, 7.67, 9.94], [3.55, 0.81, 0.11], [4.91, 9.14, 9.97], [8.1, 6.73, 8.14], [2.07, 8.24, 7.3], [2.53, 4.49, 2.33], [1.51, 9.63, 0.75], [6.54, 8.43, 7.06], [4.43, 4.28, 4.88], [2.41, 7.65, 10.08], [2.44, 1.91, 4.59], [0.28, 9.05, 3.11], [6.93, 1.68, 6.15], [7.13, 2.4, 4.75], [2.79, 5.14, 7.4], [8.46, 2.23, 1.88], [9.44, 9.92, 5.52], [0.04, 5.16, 8.84], [1.79, 6.53, 4.72], [4.67, 6.11, 2.52], [4.07, 2.24, 7.39], [6.3, 0.51, 0.48], [5.55, 5.06, 7.66], [6.17, 10.04, 9.88], [3.61, 6.96, 9.83], [0.85, 2.79, 7.02], [5.56, 3.05, 2.01]], "Si": [[5.48, 2.89, 3.94], [7.45, 2.2, 8.98], [9.15, 10.22, 9.49], [0.12, 7.65, 4.35], [10.35, 9.02, 1.27], [8.05, 4.02, 5.22], [1.11, 4.17, 10.19], [5.97, 4.9, 9.49], [3.14, 5.15, 9.32], [0.52, 6.96, 9.56], [8.73, 2.14, 3.73], [4.88, 1.21, 1.58], [8.65, 4.9, 8.53], [2.13, 9.01, 2.57], [0.13, 1.78, 8.41], [2.41, 1.82, 6.6], [4.09, 1.04, 4.03], [1.75, 0.99, 0.65], [10.17, 1.72, 1.11], [8.28, 0.37, 6.79], [4.39, 2.06, 9.39], [10.38, 0.13, 4.04], [7.82, 7.57, 9.85], [2.85, 6.76, 6.4], [7.32, 3.67, 1.31], [6.19, 6.69, 1.65], [2.77, 6.56, 2.81], [2.62, 3.9, 4.19], [5.21, 5.99, 4.39], [1.03, 4.62, 7.07], [7.84, 0.46, 1.47], [9.32, 6.04, 1.83], [4.24, 4.06, 6.79], [9.09, 8.16, 7.33], [7.64, 5.85, 3.94], [10.45, 2.39, 5.45], [5.02, 0.87, 6.31], [4.27, 4.35, 1.55]]}}, "density": {"method": "It's an input.", "g_per_cm3": 2.57}, "pressure": {"method": "The static pressure at that density, in r²SCAN+rVV10 by our DFT code.", "known_error": "It was within 1.5 GPa of VASP's in 19 films. It depends on the quench, and isn't a prediction of a deposited film's stress.", "gpa": -9.5}, "thermal_conductivity": {"method": "Calculated by the harmonic theory of Allen and Feldman, in r²SCAN+rVV10 without spin, by our plane-wave PAW DFT code. That relaxed the cell's atoms again at its volume, to 0.003 eV/Å, and found its force constants by perturbation theory, at 500 eV and the k-point (¼, ¼, ¼). They were interpolated to 4×4×4 wavevectors, with the long-ranged forces of the Born charges. A mode's diffusivity sums its couplings to the others by the heat flux, and we gave that sum's delta function a Gaussian's standard deviation of 1.8 meV, which is four spacings of the lower half of the modes. The modes have Bose–Einstein statistics, and the structure is frozen at every temperature. Anharmonicity, the long free paths of sound waves, any electrons' heat and a film's interfaces are left out.", "known_error": "It failed its check, and can read far too low. For 17 films of silicon nitride, silicon and carbon at room temperature, it gave a median 0.7 of the measured value, and 0.4 to 1.0 for eight in ten. It told them apart no better than one constant does. Hydrogenated silicon came out at a third of the measured value, and a bulk diamond-like carbon at under a tenth. Three carbon films read 0.8 to 1.5 at room temperature, and 0.4 to 0.9 at 100 K.", "cautions": ["Some of these results are doubtful; see the notes after them."], "at_300_k_w_per_m_k": 1.14, "along_x_y_and_z_at_300_k_w_per_m_k": [1.24, 1.21, 0.976], "by_temperature_w_per_m_k": {"100 K": 0.467, "150 K": 0.737, "200 K": 0.926, "250 K": 1.05, "300 K": 1.14, "400 K": 1.25, "500 K": 1.31, "600 K": 1.34}, "notes_on_the_results": {"cautions": ["In this cell, halving or doubling the Gaussian changes the value at 300 K by 11%.", "In this cell, halving or doubling the Gaussian changes the value at 100 K by 24%."]}}, "dielectric_response": {"method": "Perturbation theory in r²SCAN+rVV10 by our DFT code, on a shifted 2×2×2 mesh, with the ions' part from the harmonic modes at Γ. One soft mode can dominate that part in a cell.", "known_error": "These weren't checked against measurements, and defect levels in a quenched cell's gap can inflate them. In 16 cells the electronic constant was a median 7% above that of a method in VASP, and the static one 11%.", "electronic_dielectric_constant": 10.5, "static_dielectric_constant": 14.4, "mean_born_charges_e": {"C": -1.44, "Si": 2.35}}, "notes_on_the_results": {"remarks": ["1 of the 6 melts ended with crystallites or stacked layers, and is left out."]}, "run_times": ["r²SCAN+rVV10 relaxation, perturbation theory with a field and Allen–Feldman sums in our DFT code (100 atoms): 538 s on 16 vCPUs (AMD EPYC)."]}